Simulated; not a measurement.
{"formula": "Sc3Ir3Ge2Si", "space_group": "P-62m", "property": "optical response and colour of a metal", "method": {"name": "r²SCAN", "program": "dft", "known_error": "In our tests on 21 metals, its reflectance near 633 nm missed the measured one by 4 percentage points in the median, but by 19 to 28 in copper, TiN and AuAl₂, and in an earlier test by 38 in VN."}, "notes": ["The spectrum is that of independent particles, without local fields or spin–orbit coupling. The free electrons' damping isn't calculated, but taken as 0.1 eV. The transitions between bands are smeared by 0.1 eV, and their lifetimes, which would smooth peaks and dips, are left out.", "A reflectance is a flat surface's at normal incidence, and the colour is that of its mirror reflection in daylight. They and ε are means over polarisations. The film is free-standing and has that mean ε, and the sunlight is AM1.5G. The sphere is far smaller than the wavelength, and a value for a range is a mean over photon energy. The dip is the lowest clear local minimum from 390 to 750 nm, and its place is only rough.", "The lowest plasmon is taken as the first energy at which ε₁ rises through zero with an ε₂ under 2, or under 5 if that zero is sharp. The strongest peak of energy loss can lie far higher. Over 8 eV ε₁ often grazes zero, so the plasmon can be many eV wide, and another zero could have counted. Its energy hasn't been tested against measurement."], "caution": "Some of these results are doubtful; see the notes after them.", "values": {"unscreened_plasma_energy_of_free_electrons_eV": 4.36, "least_unscreened_plasma_energy_over_polarisations_eV": 1.64, "polarisation_of_plasmon_and_onset": "along c", "lowest_plasmon_eV": 19.73, "interband_onset_eV": null, "reflectance_percent": {"450 nm": 40, "550 nm": 41, "633 nm": 51, "650 nm": 53}, "permittivity_at_633_nm": {"ε1": 5.4, "ε2": 16}, "dip_in_reflectance": {"wavelength_nm": 500, "reflectance_percent": 39}, "interband_ε2": {"0.5 eV": 20, "0.75 eV": 13, "1 eV": 19, "1.25 eV": 15, "1.5 eV": 16, "2 eV": 16, "3 eV": 16, "5 eV": 11}, "colour_CIELAB": {"L*": 72, "a*": 7, "b*": 4, "C*": 8}, "sunlight_absorbed_by_an_opaque_piece_percent": 46, "daylight_through_a_10_nm_film_percent": 34, "width_of_hyperbolic_range_eV": 0.48, "absorption_of_a_small_sphere_in_water_um2_per_um3": {"400 to 700 nm": 15, "700 to 1350 nm": 4.0}, "mean_interband_ε2_from_800_to_2500_nm": 16}, "structure": {"cell": {"a": 6.645, "c": 3.779}, "sites": [["Sc", "3f", 0.414, 0, 0], ["Ir", "3g", 0.7589, 0, 0.5], ["Ge", "2d", "1/3", "2/3", 0.5], ["Si", "1a", 0, 0, 0]], "relaxed_in": "r²SCAN", "starting_structure": "a guess, made by putting other elements into another crystal's structure, and relaxing or resizing it with learned potentials"}, "ground_state": {"method": "r²SCAN", "program": "dft", "energy_above_hull_meV_per_atom": 0, "magnetic_order": "none"}, "notes_on_the_results": {"notes": ["The free electrons' plasma energy is 4.36 eV (1.6 across c and 7.2 along c). The plasmon is given for light polarised along c, where the crystal conducts best. That polarisation's ε₁ first rises through zero at 2.44 eV, but with an ε₂ of 6.2 that is too damped to count as a plasmon. The lowest zero that is sharp, or has little loss, is the plasmon at 19.73 eV.", "Up to 8 eV, the mean ε₂ of the transitions between bands has local peaks of 19 at 1.0 eV and 19 at 3.2 eV. For light polarised along c, the ε₂ of the transitions between bands is already over 1 at 0.3 eV, the lowest energy that is looked at, so no onset is given. A clear window, in which it stays under 1 just above the plasmon, is looked for only where the plasmon lies under 5 eV.", "At 633 nm, by axis, ε is 10 + 21i across c and −4.5 + 6.7i along c. Depending on the polarisation, it reflects 50% across c and 54% along c, a contrast of 5 points by the unrounded values.", "Between 0.5 and 5 eV, a small sphere of it in water absorbs with its most prominent peak at 2.20 eV, where its cross-section for each volume is 18 μm² per μm³ and ε is −2.2 + 6.6i for the polarisation that absorbs most. By 5 eV that cross-section has risen further, to 39. The sphere's plasmon needs ε₁ near −3.5 and a small ε₂.", "From 0.48 eV to 0.96 eV the crystal is hyperbolic: ε₁ is negative for one polarisation and positive for another, and in both larger in size than ε₂. The loss matters least at 0.68 eV, where ε is 26 + 11i across c and −109 + 33i along c. Its lower end is set by the positive ε₁, and just beyond it ε is 15 + 15i across c. Its upper end is set by the positive ε₁, and just beyond it ε is 24 + 24i across c.", "Its free electrons move almost only along one direction. Such a metal often opens a gap by a Peierls distortion, which needs a larger cell or less symmetry than the relaxation allows."]}, "run_times": {"this_property": ["r²SCAN single point with independent-particle optics (9 atoms, 588 k-points, 134 bands, k·p interpolation between the k-points): 1.7 min on 4 vCPUs (AMD EPYC)."]}}